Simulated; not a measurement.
{"formula": "Ni3Rh3Zn", "space_group": "R-3", "property": "relaxed structure and formation energy", "method": {"name": "r²SCAN", "program": "dft", "known_error": "On magnetic metals in our tests, it missed measured formation enthalpies by 0.08 eV per atom and volumes by 2% on average. Its competing phases and elements may have used any of our builds. Put on one zero, their energies agreed within 0.13 meV per atom in nine of ten, but about one magnetic run in fifty ended in another state."}, "notes": ["A learned potential took the relaxation's first steps, and DFT finished it. No distortion of lower symmetry was looked for, except any that an order of spins or orbitals brings, so the crystal may be unstable against one.", "The hull is built from a list of measured and predicted phases of these elements, in the same method. Most of those were relaxed by a learned potential and then loosely by DFT, which in a few left the potential's cell as it was.", "In our tests the cohesive energies of 22 transition metals missed by 0.4 eV per atom on average, and a compound carries its elements' errors in proportion.", "The states at the Fermi level are averaged over about 0.1 eV.", "The formation energy is relative to ferromagnetic fcc Ni, fcc Rh and hcp Zn.", "Our list of phases has no other structure of this formula, so none was compared.", "r²SCAN can give a metal moments that are too large, or that the real one lacks, and can choose the wrong order."], "values": {"formation_energy_eV_per_atom": -0.057, "energy_above_hull_meV_per_atom": 69, "cohesive_energy_eV_per_atom": 4.59, "band_gap_eV": 0.0, "states_at_fermi_level_per_eV_per_atom": 0.87, "unenhanced_sommerfeld_coefficient_mJ_per_K2_per_mol_of_atoms": 2.05, "density_g_per_cm3": 10.48, "volume_Å3_per_atom": 12.46, "magnetic_order": "ferromagnetic", "kind_of_order_is_decided_in_this_method": true, "net_moment_μB_per_formula_unit": 4.34, "dimensions_of_bonding": 3, "is_polar": false, "nearest_neighbours_Å": {"Ni–Ni": 2.51, "Ni–Rh": 2.55, "Ni–Zn": 2.55}, "neighbours": {"Ni": "5 Ni (2 at 2.51, 2 at 2.54 and 1 at 2.69 Å), 5 Rh at 2.55 to 2.66 Å and 2 Zn at 2.55 and 2.65 Å [cuboctahedron]", "Rh": "5 Ni at 2.55 to 2.66 Å, 2 Zn at 2.57 and 2.68 Å and 5 Rh (1 at 2.60, 2 at 2.64 and 2 at 2.70 Å) [cuboctahedron]", "Zn": "6 Ni (3 at 2.55 and 3 at 2.65 Å) and 6 Rh (3 at 2.57 and 3 at 2.68 Å) [cuboctahedron]"}, "lowest_mixture_of_other_formulas": [{"formula": "Ni4Rh", "space_group": "I4/m", "share_of_atoms": 0.536, "formation_energy_eV_per_atom": -0.002, "structure_is_from": "Alexandria"}, {"formula": "RhZn", "space_group": "Pm-3m", "share_of_atoms": 0.286, "formation_energy_eV_per_atom": -0.436, "structure_is_from": "the Materials Project"}, {"formula": "Rh", "share_of_atoms": 0.179}], "energy_above_that_mixture_meV_per_atom": 69}, "structure": {"cell": {"a": 6.875, "c": 12.783}, "sites": [["Ni", "18f", 0.0439, 0.2296, 0.4185], ["Rh", "18f", 0.0447, 0.2455, 0.9166], ["Zn", "6c", 0, 0, 0.2541]], "relaxed_in": "r²SCAN", "before_relaxation": {"source": "a calculated one from the Alexandria database", "space_group": "R-3", "cell": {"a": 6.951, "c": 12.939}, "sites": [["Ni", "18f", 0.0446, 0.2311, 0.4189], ["Rh", "18f", 0.0443, 0.2443, 0.9166], ["Zn", "6c", 0, 0, 0.2549]]}}, "run_times": {"relaxation_and_ground_state": ["The learned potential PET-OMat, first guess at the structure, which DFT may not use (14 atoms): 17 s on 4 vCPUs (AMD EPYC).", "r²SCAN single point, 2 runs (14 atoms): 17 s (175 k-points, light settings) and 22 s (4×4×4 k-mesh, spin-polarised) on 4 vCPUs (Intel Xeon).", "r²SCAN single point, 15 runs (spin-polarised): from 4 s (14 atoms, 200 k-points, light settings) to 1.8 min (28 atoms, 108 k-points, light settings) on 16 vCPUs, summing to 6.3 min.", "r²SCAN relaxation, 2 runs (spin-polarised): 11 s (14 atoms, 256 k-points, 5 steps) and 44 s (28 atoms, 128 k-points, 4 steps) on 16 vCPUs.", "r²SCAN single point with band energies (14 atoms, 588 k-points, bands at 246 k-points, spin-polarised): 25 s on 16 vCPUs (AMD EPYC).", "Together these used 2.1 vCPU-hours."]}}